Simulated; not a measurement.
{"formula": "TaVAl2", "space_group": "P4/mmm", "property": "magnetic ground state among collinear orders", "method": {"name": "r²SCAN", "program": "dft", "known_error": "On metals of V to Ni other than oxides and halides in our tests, it told rightly whether a magnet has a net moment or is an antiferromagnet in 82 of 96, made strong magnets' net moments 14% too large on average, and gave moments to 13 of 22 that have no magnetic order. Its competing phases and elements may have used any of our builds. Put on one zero, their energies agreed within 0.13 meV per atom in nine of ten, but about one magnetic run in fifty ended in another state."}, "notes": ["The moments are spins alone, and a site's is that within a sphere whose radius is about 0.4 of its atom's shortest bond.", "The values with spin–orbit coupling rest on a further run, with no atom moved and the spins started along c. All the others leave it out.", "Plain r²SCAN's moments in the antiferromagnetic metals that we tested were about right where the measured ones are large, but 1 to 2 μB too high where those are about 2 μB or less. Plain r²SCAN also gives moments, small or large, to many metals that have no magnetic order."], "caution": "Some of these results are doubtful; see the notes after them.", "structure": {"cell": {"a": 3.876, "c": 4.11}, "sites": [["Ta", "1a", 0, 0, 0], ["V", "1c", 0.5, 0.5, 0], ["Al", "2e", 0, 0.5, 0.5]], "relaxed_in": "r²SCAN", "starting_structure": "a calculated one from the Alexandria database"}, "values": {"magnetic_order": "antiferromagnetic", "kind_of_order_is_decided_in_this_method": true, "net_moment_μB_per_formula_unit": 0.0, "site_moments_μB": {"V": [0.99, -0.99]}, "with_spin_orbit": {"sizes_of_spin_moments_μB": {"V": 0.97}}, "without_it_on_the_same_k_points": {"sizes_of_spin_moments_μB": {"V": 0.99}}, "list_of_orders": [{"order": "the ground state's order (spins opposed in all of the V–V pairs at 3.87 Å)", "energy_meV_per_magnetic_atom": -37}, {"order": "no moments", "energy_meV_per_magnetic_atom": 0}]}, "ground_state": {"method": "r²SCAN", "program": "dft", "energy_above_hull_meV_per_atom": 59}, "notes_on_the_results": {"notes": ["By their coarse meshes of k-points, the list's energies can be several meV off.", "Spins are opposed in all of the V–V pairs at 3.88 Å and in none at 4.11 Å. The spins form alternating (110) layers, 2.7 Å apart. Only some starts reach its moments, and DFT often gives such a metal moments that the real one lacks, so this one's may not be real.", "This is the lowest state found from nine collinear starts. The list's distances and energies, per V, are from rougher runs with fewer k-points, on the structure relaxed from parallel spins. With the two compared states relaxed and with the full k-points, this state lies 38 meV per V below the state without moments."]}}